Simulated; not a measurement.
{"formula": "Ba4ScPu3O12", "space_group": "Im-3m", "property": "relaxed structure and formation energy", "method": {"name": "r²SCAN", "program": "dft", "known_error": "On compounds of Pa to Cm in our tests, with or without rVV10, it missed over 50 measured formation enthalpies by 0.07 to 0.08 eV per atom and 147 volumes by 2.2% on average."}, "notes": ["A learned potential took the relaxation's first steps, and DFT finished it. No distortion of lower symmetry was looked for, except any that an order of spins or orbitals brings, so the crystal may be unstable against one.", "The values with spin–orbit coupling rest on a further run, with no atom moved and the spins started along c. All the others leave it out. With Pa to Cm we haven't tested the coupling's effect on the formation energy against measurement, and it can differ much between functionals and between programs.", "The hull is built from a list of measured and predicted phases of these elements, in the same method. Most of those were relaxed by a learned potential and then loosely by DFT, which in a few left the potential's cell as it was.", "In our tests the cohesive energies of 22 transition metals missed by 0.4 eV per atom on average, and a compound carries its elements' errors in proportion.", "In our tests the cohesive energies of Th to Cm missed by up to 1 eV per atom.", "The density takes Pu's mass number as 244.", "The states at the Fermi level are averaged over about 0.1 eV.", "A label such as O1 counts that element's sites, in the structure's order.", "The formation energy is relative to bcc Ba, hcp Sc (ferromagnetic in r²SCAN, unlike the real metal; the moments lower that metal by about 40 meV per Sc atom), distorted δ-Pu (not its usual form, antiferromagnetic in r²SCAN, unlike the real metal) and O₂ molecules.", "Our list of phases has no other structure of this formula, so none was compared.", "A partly filled 5f shell has several states in r²SCAN, and a calculation can end in one that is up to 0.1 eV per atom above the lowest, with another gap and another ranking of the magnetic orders.", "The moments on plutonium are the spins alone, without the orbital moment, which opposes the spin and is usually as large or larger. The real moments on plutonium, and their order, may be quite different, or they may vanish.", "Plutonium has no stable isotope, so this crystal is radioactive.", "r²SCAN can give a metal moments that are too large, or that the real one lacks, and can choose the wrong order."], "caution": "Some of these results are doubtful; see the notes after them.", "structure": {"cell": {"a": 8.642}, "sites": [["Ba", "8c", 0.25, 0.25, 0.25], ["Sc", "2a", 0, 0, 0], ["Pu", "6b", 0, 0.5, 0.5], ["O", "12d", 0.25, 0, 0.5], ["O", "12e", 0.2483, 0, 0]], "relaxed_in": "r²SCAN", "before_relaxation": {"source": "a calculated one from the Alexandria database", "space_group": "Im-3m", "cell": {"a": 8.685}, "sites": [["Ba", "8c", 0.25, 0.25, 0.25], ["Sc", "2a", 0, 0, 0], ["Pu", "6b", 0, 0.5, 0.5], ["O", "12d", 0.25, 0, 0.5], ["O", "12e", 0.249, 0, 0]]}}, "values": {"formation_energy_eV_per_atom": -3.321, "energy_above_hull_meV_per_atom": 37, "cohesive_energy_eV_per_atom": 6.12, "band_gap_eV": 0.0, "states_at_fermi_level_per_eV_per_atom": 0.17, "unenhanced_sommerfeld_coefficient_mJ_per_K2_per_mol_of_atoms": 0.39, "density_g_per_cm3": 7.81, "volume_Å3_per_atom": 16.13, "magnetic_order": "ferromagnetic", "kind_of_order_is_decided_in_this_method": false, "net_moment_μB_per_formula_unit": 11.0, "formation_energy_with_spin_orbit_eV_per_atom": -3.358, "band_gap_with_spin_orbit_eV": 0.0, "states_at_fermi_level_with_spin_orbit_per_eV_per_atom": 0.22, "dimensions_of_bonding": 3, "is_polar": false, "nearest_neighbours_Å": {"Sc–O": 2.15, "Pu–O": 2.16, "Ba–O": 3.06}, "neighbours": {"Ba": "12 O at 3.06 Å [BaO₁₂ cuboctahedron]", "Sc": "6 O at 2.15 Å [ScO₆ octahedron]", "Pu": "6 O (4 at 2.16 and 2 at 2.18 Å) [PuO₆ octahedron]", "O1": "2 Pu at 2.16 Å (180° apart) and 4 Ba at 3.06 Å", "O2": "1 Sc at 2.15 Å, 1 Pu at 2.18 Å and 4 Ba at 3.06 Å"}, "shortest_distances_of_other_pairs_Å": {"Ba–Sc": 3.74, "Ba–Pu": 3.74}, "lowest_mixture_of_other_formulas": [{"formula": "BaPuO3", "space_group": "Pnma", "share_of_atoms": 0.5, "formation_energy_eV_per_atom": -3.34, "structure_is_from": "the Materials Project"}, {"formula": "Ba2ScPuO6", "space_group": "Fm-3m", "share_of_atoms": 0.5, "formation_energy_eV_per_atom": -3.375, "structure_is_by_analogy": true}], "energy_above_that_mixture_meV_per_atom": 37}, "notes_on_the_results": {"notes": ["Through its 12 O, Ba shares faces with 6 Ba, 2 Sc and 6 Pu, and corners with 12 Ba. Through its 6 O, Sc shares faces with 8 Ba, and corners with 6 Pu. Through its 6 O, Pu shares faces with 8 Ba, and corners with 2 Sc and 4 Pu (Pu–O–Pu 180°).", "The magnetic order is undecided, since the lowest states are too close to rank with confidence.", "A distortion to a lower symmetry strains the crystal by up to 0.2% and shifts atoms by up to 0.01 Å, which is averaged out in the structure that is given.", "Its Fermi level lies about 0.2 eV below a gap of about 0.5 eV, with 1 hole between them for every 20 atoms. r²SCAN puts the filled 5f levels of plutonium too high and the empty ones too low, which can close a gap, and then makes its magnetic order unreliable. Such salts are usually insulators, so the real crystal may well have a gap."]}, "run_times": {"relaxation_and_ground_state": ["The learned potential PET-OMat, first guess at the structure, which DFT may not use (20 atoms): 6 s on 4 vCPUs (AMD EPYC).", "r²SCAN single point, 10 runs (20 atoms, spin-polarised): from 33 s (3×3×3 k-mesh) to 2.0 min (4×4×4 k-mesh, light settings) on 4 vCPUs (Intel Xeon), summing to 12 min.", "r²SCAN single point, 13 runs (spin-polarised): from 8 s to 2.0 min (both of those: 40 atoms, 54 k-points, light settings) on 16 vCPUs, summing to 9.1 min.", "r²SCAN relaxation, 4 runs (spin-polarised): from 51 s (20 atoms, 5×5×5 k-mesh, 4 steps) to 4.5 min (40 atoms, 54 k-points, 6 steps) on 16 vCPUs, summing to 8.6 min.", "r²SCAN single point with band energies, 3 runs (20 atoms, 256 k-points, spin-polarised): from 73 s (bands at 55 k-points) to 2.9 min (bands at 103 k-points) on 16 vCPUs (Intel Xeon), summing to 6.0 min.", "r²SCAN single point with density of states (20 atoms, 4×4×4 k-mesh, 8×8×8 k-mesh for the density of states, spin-polarised): 26 s on 16 vCPUs (AMD EPYC).", "r²SCAN+SOC single point with density of states (20 atoms, 4×4×4 k-mesh, 8×8×8 k-mesh for the density of states): 35 min on 16 vCPUs (Intel Xeon).", "Together these used 16 vCPU-hours."]}}